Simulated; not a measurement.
{"formula": "MgAuZn4", "space_group": "F-43m", "property": "electric field gradients and quadrupole couplings", "method": {"name": "r²SCAN", "program": "dft", "known_error": "In our tests on 74 crystals, 83 quadrupole couplings of various elements lay typically 10% from the measured ones, and within 25% four times in five, though small ones can be far off."}, "notes": ["The gradients are for atoms at rest. Vzz is the tensor's principal value of largest size. A coupling is the size of eQVzz/h, for the isotope's tabulated quadrupole moment Q (Stone, IAEA, INDC(NDS)-0833, 2021).", "Spin–orbit coupling is left out, which can move the gradients at and beside Au. In our tests it moved some heavy elements' by next to nothing, and Bi's in Bi₂Se₃ by over half."], "values": {"sites": {"Mg": {"Vzz_1e21_V_per_m2": 0.0}, "Au": {"Vzz_1e21_V_per_m2": 0.0}, "Zn": {"Vzz_1e21_V_per_m2": -3.46, "asymmetry": 0.0, "Vzz_axis": "along ⟨111⟩", "isotope": "67Zn", "quadrupole_coupling_size_MHz": 10.2, "highest_NQR_line_MHz": 3.07}}}, "structure": {"cell": {"a": 7.145}, "sites": [["Mg", "4a", 0, 0, 0], ["Au", "4c", 0.25, 0.25, 0.25], ["Zn", "16e", 0.6249, 0.6249, 0.6249]], "relaxed_in": "r²SCAN", "starting_structure": "a calculated one from the Alexandria database"}, "ground_state": {"method": "r²SCAN", "program": "dft", "energy_above_hull_meV_per_atom": 49, "magnetic_order": "none"}, "notes_on_the_results": {"notes": ["Among the atoms of Zn, Vzz lies along 4 different directions."]}, "run_times": {"this_property": ["r²SCAN single point with electric field gradients, 2 runs (6 atoms): 15 s (13×13×13 k-mesh) and 19 s (16×16×16 k-mesh) on 4 vCPUs (AMD EPYC)."]}}